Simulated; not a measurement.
{"formula": "C12H11N2O8V", "space_group": "P2_1/m", "property": "Bader charges", "method": {"name": "r²SCAN+rVV10, with Bader's analysis of the density", "program": "our DFT code", "known_error": "In our tests on over 100 crystals, our DFT code's and VASP's mean charges of an element differed by 0.01 e in the median, and by about 0.3 e at most, in perchlorates, where our DFT code's match a calculation with all the electrons."}, "notes": ["Sites are numbered by element in the order of the structure's list, and are given only where an element's atoms differ by 0.05 e or more.", "A Bader charge is not an oxidation state: in a salt it's usually smaller, and in an alloy it also counts how the atoms share the space.", "Our own script averages the atoms' charges, and gives any maximum of the density on a bond between two like atoms of a non-metal or metalloid to those atoms.", "The remaining notes are on the crystal's structure and ground state.", "In a crystal of molecules, the gap in r²SCAN+rVV10 was typically 35 to 45% narrower than by G₀W₀ in our tests."], "structure": {"cell": {"a": 7.766, "b": 6.222, "c": 13.812, "beta": 94.77}, "sites": [["N", "2e", 0.128, 0.25, 0.1122], ["N", "2e", 0.6703, 0.25, 0.6204], ["H", "2e", 0.0227, 0.25, 0.4452], ["H", "2e", 0.1003, 0.25, 0.6256], ["H", "2e", 0.197, 0.25, 0.8773], ["H", "2e", 0.4333, 0.25, 0.4275], ["H", "2e", 0.5041, 0.25, 0.9512], ["H", "2e", 0.5586, 0.25, 0.1326], ["H", "2e", 0.571, 0.25, 0.6687], ["H", "2e", 0.7153, 0.25, 0.3817], ["H", "2e", 0.859, 0.25, 0.7355], ["H", "4f", 0.356, 0.1268, 0.7474], ["V", "2e", 0.9224, 0.25, 0.2008], ["C", "2e", 0.0948, 0.25, 0.0164], ["C", "2e", 0.2274, 0.25, 0.9551], ["C", "2e", 0.2884, 0.25, 0.1533], ["C", "2e", 0.2888, 0.25, 0.2611], ["C", "2e", 0.397, 0.25, 0.997], ["C", "2e", 0.4288, 0.25, 0.0978], ["C", "2e", 0.6238, 0.25, 0.5243], ["C", "2e", 0.7518, 0.25, 0.459], ["C", "2e", 0.8373, 0.25, 0.6569], ["C", "2e", 0.9037, 0.25, 0.9895], ["C", "2e", 0.9227, 0.25, 0.4955], ["C", "2e", 0.9674, 0.25, 0.5957], ["O", "2e", 0.136, 0.25, 0.2911], ["O", "2e", 0.4249, 0.25, 0.3139], ["O", "2e", 0.4346, 0.25, 0.7493], ["O", "2e", 0.4561, 0.25, 0.5006], ["O", "2e", 0.8169, 0.25, 0.0666], ["O", "2e", 0.8397, 0.25, 0.9059], ["O", "4f", 0.1695, 0.5364, 0.7605]], "relaxed_in": "r²SCAN+rVV10", "starting_structure": "a measured one from the Crystallography Open Database"}, "values": {"mean_charges_e": {"N": -1.39, "H": 0.31, "V": 2.22, "C": 0.52, "O": -1.14}, "charges_of_unlike_sites_e": {"H1": 0.11, "H2": 0.11, "H3": 0.16, "H4": 0.66, "H5": 0.14, "H6": 0.14, "H7": 0.57, "H8": 0.14, "H9": 0.15, "H10": 0.63, "C1": 0.51, "C2": 0.02, "C3": 0.55, "C4": 1.74, "C5": 0.0, "C6": 0.02, "C7": 1.2, "C8": 0.02, "C9": 0.45, "C10": 1.74, "C11": -0.03, "C12": 0.05, "O1": -1.21, "O2": -1.24, "O3": -1.24, "O4": -1.23, "O5": -1.21, "O6": -1.23, "O7": -0.9}, "mean_basin_volumes_Å3": {"N": 12.8, "H": 4.3, "V": 7.5, "C": 9.2, "O": 17.5}}, "ground_state": {"method": "r²SCAN+rVV10", "program": "our DFT code", "energy_above_hull_meV_per_atom": 186, "magnetic_order": "none"}, "run_times": {"this_property": ["Our DFT code, r²SCAN+rVV10 single point with Bader charges (68 atoms, 60 k-points): 38 s on 16 vCPUs (AMD EPYC)."]}}